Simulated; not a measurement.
{"formula": "MgHfPd2Bi2", "space_group": "I-42d", "property": "optical response and colour of a metal", "method": {"name": "r²SCAN", "program": "dft", "known_error": "In our tests on 21 metals, its reflectance near 633 nm missed the measured one by 4 percentage points in the median, but by 19 to 28 in copper, TiN and AuAl₂, and in an earlier test by 38 in VN."}, "notes": ["The spectrum is that of independent particles, without local fields or spin–orbit coupling. The free electrons' damping isn't calculated, but taken as 0.1 eV. The transitions between bands are smeared by 0.1 eV, and their lifetimes, which would smooth peaks and dips, are left out.", "A reflectance is a flat surface's at normal incidence, and the colour is that of its mirror reflection in daylight. They and ε are means over polarisations. The film is free-standing and has that mean ε, and the sunlight is AM1.5G. The sphere is far smaller than the wavelength, and a value for a range is a mean over photon energy."], "caution": "Some of these results are doubtful; see the notes after them.", "values": {"unscreened_plasma_energy_of_free_electrons_eV": null, "polarisation_of_plasmon_and_onset": "none, as they are those of the mean ε", "lowest_plasmon_eV": null, "interband_onset_eV": null, "reflectance_percent": {"450 nm": 48, "550 nm": 48, "633 nm": 47, "650 nm": 48}, "permittivity_at_633_nm": {"ε1": 14, "ε2": 18}, "interband_ε2": {"0.5 eV": 16, "0.75 eV": 13, "1 eV": 12, "1.25 eV": 14, "1.5 eV": 16, "2 eV": 18, "3 eV": 21, "5 eV": 8.5}, "colour_CIELAB": {"L*": 75, "a*": 0, "b*": 0, "C*": 1}, "sunlight_absorbed_by_an_opaque_piece_percent": 53, "daylight_through_a_10_nm_film_percent": 22, "width_of_hyperbolic_range_eV": 0.0, "absorption_of_a_small_sphere_in_water_um2_per_um3": {"400 to 700 nm": 8.9, "700 to 1350 nm": 2.8}, "mean_interband_ε2_from_800_to_2500_nm": 14}, "structure": {"cell": {"a": 6.45, "c": 12.976}, "sites": [["Mg", "4a", 0, 0, 0], ["Hf", "4b", 0, 0, 0.5], ["Pd", "8d", 0.2656, 0.25, 0.125], ["Bi", "8c", 0, 0, 0.2449]], "relaxed_in": "r²SCAN", "starting_structure": "a calculated one from the Open Quantum Materials Database"}, "ground_state": {"method": "r²SCAN", "program": "dft", "energy_above_hull_meV_per_atom": 0, "magnetic_order": "none"}, "notes_on_the_results": {"notes": ["In this method it is a semimetal, whose few free carriers depend on how the Fermi level is smeared. Their plasma energy comes out about 0.3 eV (0.3 across c and 0.2 along c), which is too rough to count as a value, and the plasmon gets none either.", "Up to 8 eV, the mean ε₂ of the transitions between bands has a local peak of 21 at 3.1 eV. It is already over 1 at 0.3 eV, the lowest energy that is looked at, so no onset is given.", "The absorption of a small sphere of it in water has no strong, clear peak between 0.5 and 5 eV, but rises to 56 μm² per μm³ by 5 eV. The sphere's plasmon needs ε₁ near −3.5 and a small ε₂.", "From 4.97 eV to 5.11 eV, ε₁ is negative for one polarisation and positive for another, and that is the widest of several such stretches. But to count as hyperbolic it has to be larger in size than ε₂ in both, and no such range is 0.05 eV wide. Within that stretch it comes nearest at 5.04 eV, where ε is −0.90 + 8.6i across c and 0.28 + 9.0i along c.", "The remaining notes are on the crystal's structure and ground state.", "The ground state's bands, in r²SCAN, touch or overlap only slightly, and that functional can close a real gap."]}, "run_times": {"this_property": ["r²SCAN single point with independent-particle optics (12 atoms, 147 k-points, 106 empty bands): 63 min on 4 vCPUs (AMD EPYC)."]}}